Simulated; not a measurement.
{"formula": "BaLaAgSe2S", "space_group": "Cmcm", "property": "point defect", "of": {"defect": "interstitial H"}, "method": {"name": "HSE06 supercell at one k-point, with the atoms held where r²SCAN+rVV10 left them after a search in PBEsol, and corrected for its size", "program": "VASP 6.6.1, with our DFT code for the band gap and the permittivities, and pydefect 0.10.1 for the correction", "known_error": "Hydrogen's levels were 0.09 eV from measured ones on average in eight semiconductors."}, "notes": ["Charges from +1 to −1 were calculated, in a supercell of 48 atoms whose images lie 9.6 Å apart. There, at one mean-value k-point, away from Γ, VASP relaxed twelve defect structures with PBEsol, and then, with r²SCAN+rVV10, the best at each charge that the defect held. A relaxation stops, often at its first step in the second functional, once it is predicted to gain under 4 meV more in the first or 8 meV in the second, and that gain is counted. One that runs out of steps may have up to 50 meV left. The size correction (after Kumagai and Oba) uses a static permittivity of 12.4 to 15.5 by axis.", "Only its likeliest places were calculated, so a lower one may have been missed. Only the nearest neighbours are listed, so longer bonds may be left out.", "The remaining notes are on the crystal's structure and ground state.", "r²SCAN+rVV10 puts Cu's and Ag's filled d levels too high, so such a compound's gap is typically 0.6 to 1.1 eV too narrow, and can close."], "caution": "Some of these results are doubtful; see the notes after them.", "structure": {"cell": {"a": 4.343, "b": 14.02, "c": 10.804}, "sites": [["Ag", "4c", 0, 0.4732, 0.25], ["Ba", "4c", 0, 0.7399, 0.25], ["La", "4a", 0, 0, 0], ["Se", "8f", 0, 0.3567, 0.0588], ["S", "4c", 0, 0.0755, 0.25]], "relaxed_in": "r²SCAN+rVV10", "starting_structure": "a calculated one from the Open Quantum Materials Database"}, "values": {"host_band_gap_eV": 2.31, "stable_charges": [1, -1], "transition_levels": [{"charges": "+1/-1", "above_valence_band_eV": 1.6, "below_conduction_band_eV": 0.71}]}, "ground_state": {"method": "r²SCAN+rVV10", "program": "our DFT code", "energy_above_hull_meV_per_atom": 0, "magnetic_order": "none"}, "notes_on_the_results": {"notes": ["VASP then ran HSE06 on four of the defect's structures and on the perfect cell, with the atoms held. Those are the states that were stable in r²SCAN or might become so, and the hybrid hasn't tested any other charge. The valence-band top is the perfect cell's highest level, moved by r²SCAN's step from its k-point to the true top, and the gap of 2.3 eV is HSE06's by our DFT code.", "As the Fermi level rises through the gap, the defect's charge goes from +1 to −1. (+1/−1) lies 1.60 eV above the valence-band top and 0.71 eV below the conduction-band bottom. It takes more than one electron at once (negative U), and there the charge 0 lies 0.37 eV higher.", "Counting from the valence-band top, the study from r²SCAN+rVV10's energies, in the same gap, has (+1/−1) at 1.49 eV.", "At a charge of +1, it has 1 Se at 1.48 Å. At a charge of −1, it has 1 Ag at 1.90 Å and 2 La at 2.27 Å.", "Much of the conduction-band bottom lies on La, whose 4f levels r²SCAN+rVV10 misplaces, so the defect's levels are less sure than usual."]}, "run_times": {"this_property": ["Our DFT code, r²SCAN single point, 2 runs (12 atoms): 12 s (48 k-points) and 18 s (144 k-points) on 4 vCPUs (AMD EPYC).", "Our DFT code, r²SCAN single point with band energies (12 atoms, 48 k-points, bands at 52 k-points): 10 s on 16 vCPUs (AMD EPYC).", "Our DFT code, r²SCAN single point with band energies, 2 runs (12 atoms, 48 k-points): 13 s (bands at 16 k-points) and 14 s (bands at 8 k-points) on 4 vCPUs (AMD EPYC).", "Our DFT code, HSE06 single point with band energies (12 atoms, 48 k-points, bands at 2 k-points): 4.6 min on 16 vCPUs (Intel Xeon).", "Our DFT code, r²SCAN single point with band energies (12 atoms, 81 k-points, bands at 4 k-points): 21 s on 4 vCPUs (Intel Xeon).", "Our DFT code, r²SCAN DFPT Γ-point phonons, permittivity and Born charges with their ground state (12 atoms, 48 k-points, further k-points of its own for the field's response): 55 s on 16 vCPUs (AMD EPYC).", "pydefect, finite-size charge corrections, 20 runs: 2 to 3 s each on 4 vCPUs, summing to 51 s.", "Its runs, timed or not, include those on the perfect crystal, and the semilocal search for the defect's structures."]}}